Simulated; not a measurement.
{"formula": "CoTi2O2(PO4)2", "space_group": "P2_1/c", "property": "lattice thermal conductivity", "of": {"temperature_K": 300}, "method": {"name": "the phonons' Boltzmann equation with three-phonon, four-phonon and isotope scattering but none by spins, and wave-like tunnelling between branches, on forces from r²SCAN+U", "program": "The DFT code, phono3py 4.13 and FourPhonon 1.3, with our own scripts for the force constants", "known_error": "In our test of r²SCAN near 300 K on 44 crystals that are bonded in three dimensions, it lay typically 13% above single crystals' measured values and 50% above polycrystals', and one in ten was off by a factor of 2. None of those was a metal or a magnet, or held hydrogen."}, "notes": ["Those differ slightly, which adds to the error of any difference between the runs, and can by itself fail a check.", "The crystal is taken as perfectly ordered, and any mixing of its elements on one kind of site, as in a solid solution, would usually lower the conductivity, and greatly if their masses differ widely.", "The conductivity is a mean over directions, for the perfect lattice as it is at 0 K, whether or not that survives to this temperature.", "The force constants were fitted to the forces in 70 randomly displaced supercells, with Born charges found by perturbation theory with PBEsol+U, on the crystal as relaxed in that, with a U of 3.32 eV on Co.", "The forces are those of the ferromagnetic state that was calculated, at 0 K. Heat that the spins carry is left out, and so is their scattering of phonons. That scattering would lower the lattice's part, above all where the spins are disordered. In our test at 300 K, MnF₂, MnO and MnTe, and NiO and Fe₂O₃ with a U, came out at 0.7 to 1.4 times their measured conductivities, but Cr₂O₃ at 3.4 times.", "The strongest bonds set the cubic forces' share, which says little of a loosely held atom.", "The carriers' medians are weighted by the heat that each mode carries, and that of the free path needn't be the product of the other two. These medians follow whichever modes still carry the heat, so more scattering can raise them.", "Branches are counted from the lowest at each wavevector.", "The phonons' mesh has 175 wavevectors, and a listed mode's share of the heat is that of all its equivalent wavevectors together. The modes nearest Γ also stand for the longer waves that the mesh misses, so their shares, and those of the lowest frequencies, depend on the mesh.", "Tunnelling between branches is in the conductivity, and is left out of the shares of the heat and of the medians.", "The grains' walls are taken to scatter every phonon. The values by axis within one grain have the bulk crystal's tunnelling.", "An element's sites are numbered in the order in which the structure lists them.", "The heat capacity and the diffusivity too are the vibrations' alone.", "Wavevectors q are in the reciprocal axes of the conventional cell.", "The remaining notes are on the crystal's structure and ground state.", "In our tests on oxides, the gap in r²SCAN with a U missed measured ones by 0.5 eV on average, and was about as often too wide as too narrow.", "r²SCAN+U can choose the wrong magnetic order, or give one to a crystal that really has none."], "caution": "The crystal's structure or ground state is in some doubt; see the notes after the results.", "structure": {"cell": {"a": 7.364, "b": 7.393, "c": 7.298, "beta": 119.11}, "sites": [["Co", "2a", 0, 0, 0], ["Ti", "4e", 0.267, 0.2231, 0.791], ["P", "4e", 0.2463, 0.6239, 0.9963], ["O", "4e", 0.0574, 0.7495, 0.4081], ["O", "4e", 0.2235, 0.0027, 0.3182], ["O", "4e", 0.2327, 0.1629, 1.0039], ["O", "4e", 0.2576, 0.5111, 0.1775], ["O", "4e", 0.4411, 0.7401, 0.0746]], "relaxed_in": "r²SCAN+U (U = 2.3 eV on Co and 1.4 eV on Ti)", "starting_structure": "a calculated one from the Materials Project"}, "values": {"conductivity_W_per_m_K": 4.7, "conductivity_by_axis_W_per_m_K": {"a": 5.1, "b": 4.2, "c": 4.5}, "principal_conductivities_W_per_m_K": [4.2, 4.5, 5.5], "isotopically_pure_conductivity_W_per_m_K": 4.7, "conductivity_in_100_nm_grains_W_per_m_K": 3.6, "conductivity_by_axis_within_one_100_nm_grain_W_per_m_K": {"a": 3.8, "b": 3.3, "c": 3.6}, "frequency_below_which_heat_is_carried_in_100_nm_grains_cm-1": {"50%": 87, "90%": 314}, "percent_of_heat_by_the_lowest_three_branches_in_100_nm_grains": 60, "lattice_thermal_diffusivity_mm2_per_s": 2.0, "isochoric_heat_capacity_MJ_per_m3_K": 2.38, "heat_carriers": {"median_free_path_nm": 25, "median_speed_km_per_s": 3.5, "median_lifetime_ps": 6.6, "percent_of_heat_capacity_that_carries_half_the_heat": 0.87}, "frequency_below_which_heat_is_carried_cm-1": {"50%": 76, "90%": 238}, "percent_of_heat_by_frequency_cm-1": {"0 to 50": 26, "50 to 100": 43, "100 to 150": 12, "150 to 200": 6, "200 to 250": 4, "250 to 300": 2, "300 to 350": 2, "350 to 400": 1, "over 400": 5}, "percent_of_heat_by_branch": {"1": 25, "2": 28, "3": 17, "4": 2, "5": 2, "6": 2, "7 to 90": 25}, "modes_that_carry_the_most_heat": [{"branch": 1, "at": "q = (1/5, 0, 0)", "equivalent_wavevectors": 2, "frequency_cm-1": 40, "speed_km_per_s": 3.5, "lifetime_ps": 48, "percent_of_heat": 3.5}, {"branch": 2, "at": "q = (0, 1/5, 0)", "equivalent_wavevectors": 2, "frequency_cm-1": 41, "speed_km_per_s": 4.4, "lifetime_ps": 27, "percent_of_heat": 3.4}, {"branch": 2, "at": "q = (0, 0, 1/7)", "equivalent_wavevectors": 2, "frequency_cm-1": 32, "speed_km_per_s": 4.3, "lifetime_ps": 35, "percent_of_heat": 3.2}, {"branch": 3, "at": "q = (0, 0, 1/7)", "equivalent_wavevectors": 2, "frequency_cm-1": 52, "speed_km_per_s": 6.9, "lifetime_ps": 14, "percent_of_heat": 3.2}, {"branch": 3, "at": "q = (1/5, 0, −1/7)", "equivalent_wavevectors": 2, "frequency_cm-1": 69, "speed_km_per_s": 6.8, "lifetime_ps": 9.9, "percent_of_heat": 2.9}, {"branch": 2, "at": "q = (1/5, 0, 0)", "equivalent_wavevectors": 2, "frequency_cm-1": 46, "speed_km_per_s": 4.1, "lifetime_ps": 24, "percent_of_heat": 2.4}, {"branch": 3, "at": "q = (0, 1/5, 1/7)", "equivalent_wavevectors": 4, "frequency_cm-1": 77, "speed_km_per_s": 5.5, "lifetime_ps": 7.1, "percent_of_heat": 2.2}, {"branch": 2, "at": "q = (1/5, 0, −1/7)", "equivalent_wavevectors": 2, "frequency_cm-1": 40, "speed_km_per_s": 4.3, "lifetime_ps": 17, "percent_of_heat": 2.1}], "heat_capacity_weighted_anharmonic_linewidth_percent_of_frequency": 1.8, "cubic_forces_at_classical_thermal_displacements_percent_of_harmonic": 14, "four_phonon_percent_of_heat_carrying_phonons_scattering": 9, "tunnelling_percent_of_conductivity": 13}, "ground_state": {"method": "r²SCAN+U", "program": "dft", "energy_above_hull_meV_per_atom": 0, "magnetic_order": "ferromagnetic", "kind_of_order_is_decided_in_this_method": false}, "notes_on_the_results": {"notes": ["The direction of the lowest principal value lies along b.", "The conductivity would be 9% higher without four-phonon scattering, and unchanged in the relaxation-time approximation.", "Our own correction for the longest sound waves, which phono3py's mesh samples poorly, gives 15% of the conductivity.", "Tunnelling isn't calculated again for the mean values without four-phonon scattering, with one isotope of each element and in grains, but is held at 0.60 W/(m K).", "By the fitted force constants, the lowest optical mode at Γ is 105 cm⁻¹, with 92% of its kinetic energy on O (37% on O4 and 19% on O1); and the lowest mode of the waves that double the cell, at q = (1/2, 0, 0), is 73 cm⁻¹, moving the atoms mostly along c, with 38% of its kinetic energy on O (12% on O2), 25% on Co, 24% on Ti and 13% on P.", "A separate calculation of its harmonic spectrum, by frozen waves, found no imaginary mode at its own wavevectors.", "The remaining notes are on the crystal's structure and ground state.", "The magnetic order is undecided, since the lowest states are too close to rank with confidence."]}, "run_times": {"this_property": ["Drawing of randomly displaced supercells: 7 s on 4 vCPUs (Intel Xeon).", "r²SCAN+U single point, 41 runs (spin-polarised): from 40 s (90 atoms, 4 k-points) to 21 min (150 atoms, 4 k-points) on 16 vCPUs, summing to 3.1 h.", "r²SCAN+U single point, 24 runs (spin-polarised): from 3.9 min (120 atoms, 4 k-points) to 44 min (150 atoms, 4 k-points) on 4 vCPUs, summing to 5.7 h.", "r²SCAN+U single point, 4 runs (4 k-points, spin-polarised): from 6 s (120 atoms) to 16 s (150 atoms) on one H100 GPU, summing to 44 s.", "r²SCAN+U single point, with its SCF unconverged, 4 runs (150 atoms, 4 k-points, spin-polarised): 17 to 31 min each on 16 vCPUs, summing to 99 min.", "r²SCAN+U single point, 3 runs (150 atoms, 4 k-points, spin-polarised): 24 to 93 min each on 32 vCPUs, summing to 2.9 h.", "r²SCAN+U single point, 2 runs (4 k-points, spin-polarised): 3.6 min (120 atoms) and 4.6 min (150 atoms) on one H100 GPU.", "PBEsol+U single point, 2 runs (30 atoms, 36 k-points, spin-polarised): 36 to 38 s each on 4 vCPUs (AMD EPYC).", "PBEsol+U single point (30 atoms, 5×5×5 k-mesh, spin-polarised): 26 s on 16 vCPUs (AMD EPYC).", "PBEsol+U search for the lowest filling of the orbitals (30 atoms, 8 k-points, spin-polarised, light settings): 5.4 min on 4 vCPUs (AMD EPYC).", "PBEsol+U relaxation (30 atoms, 36 k-points, spin-polarised, 6 steps): 17 s on 16 vCPUs (AMD EPYC).", "PBEsol+U single point with band energies, 2 runs (30 atoms, 5×5×5 k-mesh, spin-polarised): 27 s (bands at 21 k-points) and 39 s (bands at 75 k-points) on 16 vCPUs (AMD EPYC).", "PBEsol+U DFPT permittivity and Born charges with their ground state (30 atoms, 48 k-points, 4×4×4 k-mesh for the field's response in a reduced basis, spin-polarised): 5.8 min on 16 vCPUs (AMD EPYC).", "phono3py and FourPhonon, phonon Boltzmann transport with three-phonon scattering and randomly sampled four-phonon processes, after a fit of force constants to given forces (30 atoms, 175 three-phonon q-points): 12 min on 16 vCPUs (AMD EPYC).", "Together these used 199 vCPU-hours and 9.0 min of an H100."]}}